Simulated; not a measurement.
{"formula": "HfAg3Zn12", "space_group": "P4/mmm", "property": "plasma frequency and Fermi velocity", "method": {"name": "r²SCAN", "program": "The DFT code and BoltzTraP2 26.3.1", "known_error": "In our tests on 28 metals, its plasma frequencies missed the measured ones by 13% in the median and were mostly too high, most of all in the magnets Fe and FeSn, at 1.7 and 2.6 times the measured."}, "notes": ["BoltzTraP2 interpolated the bands from 546 irreducible k-points. The sums over the Fermi surface are at 300 K, without spin–orbit coupling. The plasma frequency is Drude's, unscreened. All electrons are taken to have one mean free path λ, which isn't calculated. Correlations that make electrons heavier are left out."], "structure": {"cell": {"a": 4.083, "c": 14.535}, "sites": [["Hf", "1a", 0, 0, 0], ["Ag", "1b", 0, 0, 0.5], ["Ag", "2g", 0, 0, 0.2511], ["Zn", "1c", 0.5, 0.5, 0], ["Zn", "1d", 0.5, 0.5, 0.5], ["Zn", "2h", 0.5, 0.5, 0.26], ["Zn", "4i", 0, 0.5, 0.1316], ["Zn", "4i", 0, 0.5, 0.3774]], "relaxed_in": "r²SCAN", "starting_structure": "a calculated one from the Alexandria database"}, "values": {"plasma_frequency_eV": 5.74, "rms_fermi_velocity_1e5_m_per_s": 9.23, "resistivity_times_mean_free_path_1e-16_ohm_m2": 14.5, "lowest_plasma_frequency_eV": 3.43, "highest_plasma_frequency_eV": 6.59, "resistivity_times_mean_free_path_along_best_axis_1e-16_ohm_m2": 11.2, "resistivity_times_mean_free_path_along_worst_axis_1e-16_ohm_m2": 34.4}, "ground_state": {"method": "r²SCAN", "program": "dft", "energy_above_hull_meV_per_atom": 51, "magnetic_order": "none"}, "notes_on_the_results": {"notes": ["The plasma frequency is 6.59 eV in the ab plane and 3.43 along c, with a root mean square of 5.74. On their own k-mesh, these sums have 0.22 states per eV and atom at the Fermi level.", "The resistivity times λ is 11.2 × 10⁻¹⁶ Ω m² in the ab plane and 34.4 along c, with a harmonic mean of 14.5."]}, "run_times": {"this_property": ["r²SCAN single point with band energies, 7 runs (16 atoms, 196 k-points): from 8 s (bands at 44 k-points) to 45 s (bands at 320 k-points) on 16 vCPUs, summing to 3.4 min.", "BoltzTraP2, band interpolation and Boltzmann transport, 4 runs (16 atoms): from 7 s (8 bands, 44 irreducible k-points) to 14 s (9 bands, 225 irreducible k-points) on 4 vCPUs (Intel Xeon), summing to 42 s.", "Together these used 58 vCPU-minutes."]}}